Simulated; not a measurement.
{"formula": "Ca4CuAuN2", "space_group": "Amm2", "property": "orbital make-up of the electronic states", "method": {"name": "r²SCAN, with Löwdin's projections of the states", "program": "our DFT code", "known_error": "In our tests on 61 crystals, our DFT code and VASP agreed within 0.05 eV on a centre and 1 point on a share nine times in ten, but another choice of orbitals often changes a share by 10 to 60% of itself, and typically moves a centre by 0.1 eV, or by 0.3 for an early metal's d and 0.7 for a metal's p."}, "notes": ["Our DFT code projects the states on free atoms' orbitals, made orthogonal by Löwdin's method, and our own script averages over energy, so counts and shares are approximate.", "A shell's centre is the mean energy of the middle 80% of its filled states, over all its element's atoms, and its marks are the means around their 10% and 90% points. Its count includes its share of the bonds, so a formally empty shell has one too.", "What a shell has below the lowest energy that is counted, as in the 2s bands of N, O and F, is left out, so its count can be short.", "Energies are from the Fermi level, and states are counted down to −12 eV. A shell may have gaps between its marks, so its centre is a mean and needn't be a level. Weight in a distant band can pull a mark far out, and the centre too.", "Densities of states are of both spins, and are converged to about 5%, except beside narrow peaks and in dips. Those at the Fermi level are averaged over about 0.1 eV, so beside a steep edge they take in its tail.", "The empty d shell of Ca is projected on for the shares, and not for the counts.", "The d shell of Ca is wide enough to take in part of the neighbours' states, so its weight at the Fermi level can be too high.", "These states are calculated without spin–orbit coupling, which would split Au 5d."], "caution": "Some of these results are doubtful; see the notes after them.", "structure": {"cell": {"a": 4.809, "b": 3.563, "c": 18.093}, "sites": [["Ca", "2a", 0, 0, 0], ["Ca", "2a", 0, 0, 0.1804], ["Ca", "2b", 0.5, 0, 0.388], ["Ca", "2b", 0.5, 0, 0.5678], ["Cu", "2a", 0, 0, 0.8152], ["Au", "2b", 0.5, 0, 0.7517], ["N", "2a", 0, 0, 0.5916], ["N", "2b", 0.5, 0, 0.976]], "relaxed_in": "r²SCAN", "starting_structure": "a calculated one from the Open Quantum Materials Database"}, "values": {"filled_shells": {"Cu 3d": {"electrons_per_atom": 9.9, "centre_eV": -2.32, "lower_mark_eV": -2.9, "upper_mark_eV": -1.9}, "Au 5d": {"electrons_per_atom": 9.9, "centre_eV": -4.5, "lower_mark_eV": -4.9, "upper_mark_eV": -3.5}, "N 2p": {"electrons_per_atom": 4.8, "centre_eV": -1.47, "lower_mark_eV": -2.4, "upper_mark_eV": -1.0}}, "states_at_the_fermi_level_per_eV_per_atom": 0.082, "mean_states_per_eV_per_atom_in_ranges_from_the_fermi_level": {"−1.5 to 0 eV": 0.71, "−0.3 to 0 eV": 0.13, "0 to 0.3 eV": 0.063, "0 to 1.5 eV": 0.31}, "shares_at_the_fermi_level_percent": {"Ca 3d": 30, "N 2p": 20, "Cu 3d": 3, "Au 5d": 2, "the rest": 45}, "states_at_the_fermi_level_per_eV_per_atom_of_its_element": {"Ca 3d": 0.049, "Cu 3d": 0.021, "Au 5d": 0.011, "N 2p": 0.065}}, "ground_state": {"method": "r²SCAN", "program": "our DFT code", "energy_above_hull_meV_per_atom": 56, "magnetic_order": "none"}, "notes_on_the_results": {"notes": ["Within 1.5 eV of the Fermi level the density of states, per eV and atom and averaged over about 0.1 eV, is highest (2.07) at −1.20 eV. It stays above half of that from −1.48 to −1.02 eV. Within 1.5 eV of the Fermi level it is lowest (0.045) at +0.10 eV.", "The rest of the states lies in shells that aren't named, such as most elements' outer s, or in no orbital, as between the atoms. At the Fermi level it is so large that the named shells are a poor description. Most metals' empty p shells aren't projected on, so their neighbours' counts and shares take in part of that weight.", "The remaining notes are on the crystal's structure and ground state.", "The ground state's bands, in r²SCAN, touch or overlap only slightly, and that functional can close a real gap."]}, "run_times": {"this_property": ["Our DFT code, r²SCAN single point with density of states, 2 runs (8 atoms, 800 k-points, 5,054-point k-mesh for the density of states): 68 to 69 s each on 16 vCPUs (AMD EPYC).", "Of these, the runs added for the analysis of the shells (methods run: r²SCAN) used 18 vCPU-minutes.", "Of these, the runs added for the analysis of the Fermi level (methods run: r²SCAN) used 18 vCPU-minutes.", "A calculation may also rest on runs that weren't added for it."]}}